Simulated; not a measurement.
{"formula": "LaAl3Br12", "space_group": "P3_121", "property": "band gap under pressure", "method": {"name": "r²SCAN+rVV10, from cells of slightly less and more volume with the shape and atoms relaxed, at 0 K", "program": "dft", "known_error": "In our tests of r²SCAN on nine mostly stiff crystals without moments, the gap's dE/d ln V was on average 1.0 eV from the measured one and its dE/dP 7 meV per GPa, though a soft crystal's error per GPa can be many times that."}, "notes": ["Its molecules, chains or layers are only weakly bound to one another, so the modulus, and any slope per GPa, is rough.", "The remaining notes are on the crystal's structure and ground state.", "The gap of a halide in r²SCAN+rVV10 is typically 25 to 35% too narrow, by our tests."], "structure": {"cell": {"a": 10.3, "c": 18.473}, "sites": [["La", "3a", 0.276, 0, "1/3"], ["Al", "3b", 0.8919, 0, "5/6"], ["Al", "6c", 0.3126, 0.6834, 0.6091], ["Br", "6c", 0.0314, 0.7807, 0.0645], ["Br", "6c", 0.0773, 0.876, 0.472], ["Br", "6c", 0.0809, 0.5111, 0.5527], ["Br", "6c", 0.1136, 0.4162, 0.9806], ["Br", "6c", 0.2146, 0.4958, 0.2036], ["Br", "6c", 0.2386, 0.6986, 0.3778]], "relaxed_in": "r²SCAN+rVV10", "starting_structure": "a calculated one from the Materials Project"}, "values": {"gap_slope_with_pressure_meV_per_GPa": 184, "gap_slope_with_log_volume_eV": -1.73, "least_direct_gap_slope_with_log_volume_eV": -1.74, "hydrostatic_bulk_modulus_GPa": 9.4}, "ground_state": {"method": "r²SCAN+rVV10", "program": "dft", "energy_above_hull_meV_per_atom": 14, "band_gap_eV": 3.34, "magnetic_order": "none"}, "notes_on_the_results": {"notes": ["With 2% less and more volume (steps of 0.02 in ln V), and the shape and atoms relaxed, the pressure changes by +0.20 and −0.17 GPa, which is a bulk modulus of 9.4 GPa. Each 1% of volume changes a by 0.39% and c by 0.22%.", "The r²SCAN+rVV10 gap changes by +35 meV when squeezed and by −34 meV when stretched, so dE/d ln V is −1.73 eV and dE/dP is 183.7 meV per GPa.", "The gap stays direct, so the least direct gap has nearly the same slope."]}, "run_times": {"this_property": ["r²SCAN+rVV10 relaxation in a fixed cell, 7 runs (48 atoms, 36 k-points): from 33 s (1 step) to 3.0 min (5 steps) on 16 vCPUs (Intel Xeon), summing to 9.2 min.", "r²SCAN+rVV10 single point with band energies, 3 runs (48 atoms, 9 k-points): from 39 s to 42 s (both of those: bands at 13 k-points) on 16 vCPUs (Intel Xeon), summing to 2.0 min.", "Together these used 3.0 vCPU-hours."]}}